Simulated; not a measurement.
{"formula": "Ti2CoPt", "space_group": "P2/m", "property": "magnetic ground state among collinear orders", "method": {"name": "r²SCAN", "program": "dft", "known_error": "On metals of V to Ni other than oxides and halides in our tests, it told rightly whether a magnet has a net moment or is an antiferromagnet in 82 of 96, made strong magnets' net moments 14% too large on average, and gave moments to 13 of 22 that have no magnetic order. Its competing phases and elements may have used any of our builds. Put on one zero, their energies agreed within 0.13 meV per atom in nine of ten, but about one magnetic run in fifty ended in another state."}, "notes": ["The moments are spins alone, and a site's is that within a sphere whose radius is about 0.4 of its atom's shortest bond.", "A label such as Ti1 counts that element's sites, in the structure's order.", "The values with spin–orbit coupling rest on a further run, with no atom moved and the spins started along c. All the others leave it out.", "Moments that are too large can reverse the polarisation's sign, as they do in iron.", "r²SCAN puts the magnetic metals Cr, Fe and Co too low in energy beside many of their compounds, so one that has been made can seem unstable, most of all where that element is among its competing phases.", "In our tests r²SCAN made most magnetic metals' net moments too large, a few by over half. A weak moment can be several times too large, and even a large one may not be real."], "caution": "Some of these results are doubtful; see the notes after them.", "values": {"magnetic_order": "ferrimagnetic", "kind_of_order_is_decided_in_this_method": false, "net_moment_μB_per_formula_unit": 0.26, "magnetisation_T": 0.053, "site_moments_μB": {"Ti1": -0.35, "Ti2": -0.37, "Co": 1.38, "Pt": -0.05}, "spin_polarisation_at_fermi_level_percent": -24, "with_spin_orbit": {"sizes_of_spin_moments_μB": {"Ti": 0.35, "Co": 1.38}, "net_spin_moment_μB_per_formula_unit": 0.31}, "without_it_on_the_same_k_points": {"sizes_of_spin_moments_μB": {"Ti": 0.35, "Co": 1.38}, "net_spin_moment_μB_per_formula_unit": 0.29}, "list_of_orders_from_another_structure_or_filling": [{"order": "spins opposed in none of the Co–Co pairs at 2.87 Å, none at 2.90 Å and all at 7.57 Å", "energy_meV_per_magnetic_atom": -8.1}, {"order": "parallel spins on Co", "energy_meV_per_magnetic_atom": 0}, {"order": "spins opposed in none of the Co–Co pairs at 2.87 Å, all at 2.90 Å and all at 7.57 Å", "energy_meV_per_magnetic_atom": 0.8}, {"order": "spins opposed in none of the Co–Co pairs at 2.87 Å, all at 2.90 Å and none at 7.57 Å", "energy_meV_per_magnetic_atom": 15.3}, {"order": "spins opposed in all of the Co–Co pairs at 2.87 Å, none at 2.90 Å and all at 7.57 Å", "energy_meV_per_magnetic_atom": 23}]}, "structure": {"cell": {"a": 4.52, "b": 2.901, "c": 8.858, "beta": 95.97}, "sites": [["Ti", "2m", 0.2282, 0, 0.3822], ["Ti", "2m", 0.2351, 0, 0.8461], ["Co", "2n", 0.2934, 0.5, 0.6121], ["Pt", "2n", 0.2699, 0.5, 0.1104]], "relaxed_in": "r²SCAN", "starting_structure": "a calculated one from the Alexandria database"}, "ground_state": {"method": "r²SCAN", "program": "dft", "energy_above_hull_meV_per_atom": 69}, "notes_on_the_results": {"notes": ["By their coarse meshes of k-points, the list's energies can be several meV off.", "The runs in the list of orders had another structure, spin state or filling of the orbitals than the ground state, so their energies don't measure the coupling of its spins.", "The polarisation is averaged over about 0.1 eV, and is negative since it favours the minority spin.", "The crystal's relaxation began in space group Pmma with 8 atoms in the primitive cell, and didn't keep that symmetry.", "The magnetic order is undecided, since an order that lay near or below parallel spins in rougher runs has no final run on this structure. The values are for the lowest that has one. The sites' moments are largely cancelled by an opposed spin that is spread over the other atoms and between them.", "This is the lowest state found from 13 collinear starts. The list's distances and energies, per Co, are from rougher runs with fewer k-points, on the structure to which parallel spins first relaxed. With the two compared states relaxed and with the full k-points, the best other state whose large spins aren't parallel (spins opposed in none of the pairs at 2.87 Å, all at 2.90 Å and all at 7.57 Å) lies 10.2 meV per Co higher. The list leaves out further states, from +35 up.", "Parallel spins gain 71 meV per Co by a distortion that changes the crystal's symmetry, to which an opposed order led.", "Another order, which lay 8.1 meV per Co below parallel spins in the rougher runs, has no final run on this state's structure. So their lead may be smaller."]}}